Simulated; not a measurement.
{"formula": "Hf4TaRu5", "space_group": "P4/mmm", "property": "plasma frequency and Fermi velocity", "method": {"name": "r²SCAN", "program": "The DFT code and BoltzTraP2 26.3.1", "known_error": "In our tests on 28 metals, its plasma frequencies missed the measured ones by 13% in the median and were mostly too high, most of all in the magnets Fe and FeSn, at 1.7 and 2.6 times the measured."}, "notes": ["BoltzTraP2 interpolated the bands from 5400 irreducible k-points. The sums over the Fermi surface are at 300 K, without spin–orbit coupling. The plasma frequency is Drude's, unscreened. All electrons are taken to have one mean free path λ, which isn't calculated. Correlations that make electrons heavier are left out."], "values": {"plasma_frequency_eV": 3.81, "rms_fermi_velocity_1e5_m_per_s": 4.8, "resistivity_times_mean_free_path_1e-16_ohm_m2": 18.7, "lowest_plasma_frequency_eV": 3.01, "highest_plasma_frequency_eV": 4.15, "resistivity_times_mean_free_path_along_best_axis_1e-16_ohm_m2": 15.5, "resistivity_times_mean_free_path_along_worst_axis_1e-16_ohm_m2": 31.9}, "structure": {"cell": {"a": 3.214, "c": 16.064}, "sites": [["Hf", "2g", 0, 0, 0.1986], ["Hf", "2g", 0, 0, 0.3994], ["Ta", "1a", 0, 0, 0], ["Ru", "1d", 0.5, 0.5, 0.5], ["Ru", "2h", 0.5, 0.5, 0.0956], ["Ru", "2h", 0.5, 0.5, 0.2979]], "relaxed_in": "r²SCAN", "starting_structure": "a calculated one from the Alexandria database"}, "ground_state": {"method": "r²SCAN", "program": "dft", "energy_above_hull_meV_per_atom": 17, "magnetic_order": "none"}, "notes_on_the_results": {"notes": ["The plasma frequency is 4.15 eV in the ab plane and 3.01 along c, with a root mean square of 3.81. On their own k-mesh, these sums have 0.40 states per eV and atom at the Fermi level.", "The resistivity times λ is 15.5 × 10⁻¹⁶ Ω m² in the ab plane and 31.9 along c, with a harmonic mean of 18.7."]}, "run_times": {"this_property": ["r²SCAN single point with band energies (10 atoms, 288 k-points, bands at 56 k-points): 21 s on 4 vCPUs (AMD EPYC).", "r²SCAN single point with band energies, 15 runs (10 atoms, 288 k-points): from 16 s (bands at 132 k-points) to 40 s (bands at 1,080 k-points) on 16 vCPUs (AMD EPYC), summing to 6.8 min.", "BoltzTraP2, band interpolation and Boltzmann transport, 5 runs (10 atoms): from 3 s (10 bands, 56 irreducible k-points) to 27 s (11 bands, 1,965 irreducible k-points) on 4 vCPUs (AMD EPYC), summing to 48 s.", "BoltzTraP2, band interpolation and Boltzmann transport (10 atoms, 11 bands, 5,400 irreducible k-points): 4.0 min on 32 vCPUs (AMD EPYC).", "Together these used 4.0 vCPU-hours."]}}